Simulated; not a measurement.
{"material": "P6₃/mmc ZrNi₃(0001) on Pm-3m YbHg(111)", "family": "joints between two conductors", "design": {"substrate": "YbHg", "film": "ZrNi3", "fit": 1}, "method": "One abrupt interface between two stoichiometric slabs in vacuum, at 0 K, with the film strained to the substrate. Indices are on the axes of each space group's standard setting. Each crystal was relaxed beforehand in r²SCAN+rVV10 in VASP. The learned potential PET-MAD ranked its faces and endings, and with D3 chose the arrangement, and but for magnetic metals and some other magnets set the film's thinning and inner displacements and each slab's far face, which DFT holds as they are. r²SCAN+rVV10 in our DFT code (PAW, 480 eV, dipole correction) relaxed up to 6 Å on each side of the interface, and the same atoms of each slab alone, for up to three pairs of endings. The values are those of the pair with the highest work of separation less the cost of its two cuts, which is the potential's less what the bare slabs gain in DFT.", "check_against_measurements": {"summary": "The works were compared with published values for 30 pairs. The 6 pairs of solid elements, whose values rest on estimated surface energies, were 0.27 J/m² off (root mean square), but the 24 of a metal on a carbide, nitride or boride, mostly measured as liquid drops and then raised by 28% (the median by which the solid metals' calculated surface energies exceed their liquids' measured surface tensions), were 1.3 J/m² too high on average, and their differences hardly beat predicting none (1.15 against 1.26 J/m²). The work functions of 41 faces, nearly all of elements, were 0.31 eV off, and 0.11 eV too low on average. Works between other compounds, and the distance, are unchecked. About a fifth of the library was added after this comparison: most of its magnets, ordered alloys and semimetals, every crystal of over 24 atoms, and those with Pr, Nd or a noble gas.", "properties": {"work of separation": {"bar": "missed, with an error in a change of 1.18 J/m², against a bar of 0.45 and 1.44 for predicting no change", "least_change_taken_as_resolved": "1.45 J/m²"}, "contact potential": {"bar": "missed, with an error in a change of 0.41 eV, against a bar of 0.30 and 0.82 for predicting no change", "least_change_taken_as_resolved": "0.45 eV"}}}, "warnings": ["Nothing tests how far the two crystals would react in time, or whether this interface could be grown. Other faces, endings or oxygen contents can give very different values."], "substrate": {"formula": "YbHg", "space_group": "Pm-3m", "lattice_lengths_A": [3.637, 3.637, 3.637], "face": "(111)", "cells_in_the_ending": 1, "outer_planes_before_relaxing": "Hg, Yb at 1.0 Å, Hg at 2.1 Å", "on_the_relaxed_bare_face": "each element's outermost atom lies at a depth of 0.0 Å for Hg and 0.8 Å for Yb", "bare_work_function_eV": 3.62}, "film": {"formula": "ZrNi3", "space_group": "P6_3/mmc", "lattice_lengths_A": [5.248, 5.248, 4.263], "face": "(0001)", "cells_in_the_ending": 1, "outer_planes_before_relaxing": "ZrNi₃, ZrNi₃ at 2.1 Å", "on_the_relaxed_bare_face": "each element's outermost atom lies at a depth of 0.0 Å for Zr and 0.1 Å for Ni", "note": "The lattice lengths are the unstrained crystal's, and the bare levels the strained film's.", "bare_work_function_eV": 4.7}, "fit": "1 cell of ZrNi₃(0001) on 1 of YbHg(111), with [2-1-10] along [10-1], in 22.9 Å² and 36 atoms; the film is strained by −2.0% and −2.0% in the plane and +1.8% along its normal", "values": {"work_of_separation_J_per_m2": 3.01, "shortest_distance_across_A": 2.63, "contact_potential_eV": 1.08}, "standard_errors": {}, "definitions": {"work_of_separation_J_per_m2": "The energy to part the interface into two relaxed slabs, with the film still strained.", "shortest_distance_across_A": "The shortest distance between an atom of the substrate and one of the film.", "contact_potential_eV": "The film's work function less the substrate's, on the bare faces that join."}, "search": ["the learned potential PET-MAD, with D3's dispersion, relaxed 32 placings of 2 pairs of endings, and has a work of separation of 2.84 J/m² for this one", "YbHg ends, before relaxing and in one cell of its face, in Hg, Yb at 1.0 Å, Hg at 2.1 Å", "ZrNi₃ ends, before relaxing and in one cell of its face, in ZrNi₃, ZrNi₃ at 2.1 Å", "the potential has no spin, and was given Ca in place of Yb"], "other_endings": ["in the same DFT with YbHg ending in Yb, Hg at 1.0 Å, Yb at 2.1 Å, which ranks 0.38 J/m² behind: contact potential +2.01 eV and work of separation 2.64 J/m², with a bare work function of 2.69 eV for YbHg and Ni–Yb nearest across (its joined cell's furthest atom, of Hg, moved 0.73 Å)"], "bonding": "shortest distance across 2.63 Å (Ni–Hg, the film's atom first); contacts within 1.17 times their covalent radii and 0.7 Å of both atoms' shortest: Ni–Hg 13.1 per nm² at 2.63 Å, Ni–Yb 13.1 per nm² at 3.00 Å", "structure": {"cell_A": [[5.144, 0.0, 0.0], [-2.572, 4.455, 0.0], [0.0, 0.0, 38.4]], "symbols": "Yb Hg Yb Hg Yb Hg Yb Hg Yb Hg Yb Hg Zr Ni Ni Ni Zr Ni Ni Ni Zr Ni Ni Ni Zr Ni Ni Ni Zr Ni Ni Ni Zr Ni Ni Ni", "substrate_atoms": 12, "positions_from_the_learned_potential_A": [[2.57, 4.45, 6.85], [-0.0, 2.97, 8.04], [2.57, 1.48, 9.14], [5.14, 0.0, 10.14], [-0.0, 2.97, 11.32], [2.57, 1.48, 12.44], [5.14, 0.0, 13.49], [0.0, 2.97, 14.61], [2.57, 1.48, 15.64], [-2.57, 4.45, 16.94], [0.01, 2.96, 18.11], [2.58, 1.48, 18.64], [2.58, 1.47, 31.55], [0.01, 1.49, 31.43], [-1.26, 3.69, 31.44], [1.28, 3.69, 31.44], [-2.56, 4.44, 29.33], [0.01, 4.37, 29.36], [1.23, 2.25, 29.35], [-1.22, 2.25, 29.35], [2.58, 1.47, 27.19], [0.01, 1.56, 27.18], [-1.2, 3.65, 27.18], [1.22, 3.65, 27.18], [-2.56, 4.44, 25.03], [0.01, 4.35, 25.03], [1.21, 2.26, 25.03], [-1.2, 2.26, 25.03], [2.58, 1.47, 22.91], [0.01, 1.53, 22.84], [-1.23, 3.67, 22.84], [1.24, 3.67, 22.84], [-2.56, 4.44, 20.54], [0.01, 4.38, 20.78], [1.24, 2.25, 20.78], [-1.22, 2.25, 20.78]], "relaxed_positions_A": [[2.57, 4.45, 6.85], [-0.0, 2.97, 8.04], [2.57, 1.48, 9.14], [5.14, 0.0, 10.14], [-0.0, 2.97, 11.32], [2.57, 1.48, 12.44], [5.14, 0.0, 13.49], [0.01, 2.96, 14.55], [2.58, 1.48, 15.58], [-2.58, 4.46, 16.85], [0.01, 2.96, 18.07], [2.59, 1.47, 18.58], [2.58, 1.48, 31.47], [0.01, 1.49, 31.36], [-1.26, 3.69, 31.36], [1.28, 3.69, 31.36], [-2.56, 4.44, 29.26], [0.01, 4.38, 29.28], [1.23, 2.25, 29.28], [-1.22, 2.25, 29.28], [2.58, 1.47, 27.12], [0.01, 1.56, 27.1], [-1.2, 3.66, 27.1], [1.21, 3.66, 27.1], [-2.56, 4.44, 24.95], [0.01, 4.35, 24.96], [1.21, 2.26, 24.96], [-1.2, 2.26, 24.96], [2.58, 1.47, 22.86], [0.01, 1.54, 22.76], [-1.22, 3.67, 22.76], [1.24, 3.67, 22.76], [-2.56, 4.44, 20.48], [0.01, 4.39, 20.71], [1.25, 2.24, 20.71], [-1.23, 2.24, 20.71]], "largest_force_eV_per_A": 0.018}, "run_times": ["structure search with the learned potential PET-MAD and D3 (36 atoms): 116 s on 16 vCPUs (AMD EPYC).", "r²SCAN+rVV10 relaxation of a slab in our DFT code, 4 runs (12 to 36 atoms): 137 to 1,429 s each on 16 vCPUs (AMD EPYC, Intel Xeon).", "r²SCAN+rVV10 single point of a slab in our DFT code, 4 runs (12 to 36 atoms): 74 to 1,168 s each on 16 vCPUs (AMD EPYC, Intel Xeon).", "r²SCAN+rVV10 relaxation of a slab in our DFT code (24 atoms): 62 s on 16 vCPUs (Intel Xeon).", "r²SCAN+rVV10 single point of a slab in our DFT code (24 atoms): 61 s on 16 vCPUs (Intel Xeon)."]}